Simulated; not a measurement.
{"formula": "La2CoMnO6", "space_group": "R-3", "property": "vacancy", "of": {"defect": "Mn vacancy", "charge": 0}, "method": {"name": "r²SCAN+U (U = 2.3 eV on Co and 1.7 eV on Mn) supercell, relaxed in a fixed cell", "program": "dft", "known_error": ""}, "notes": ["Only the neutral defect was calculated, though in a crystal with a gap a charged one may cost less.", "The remaining notes are on the crystal's structure and ground state.", "In our tests on oxides, the gap in r²SCAN with a U missed measured ones by 0.5 eV on average, and was about as often too wide as too narrow.", "r²SCAN+U can choose the wrong magnetic order, or give one to a crystal that really has none."], "structure": {"cell": {"a": 5.541, "c": 13.311}, "sites": [["La", "6c", 0, 0, 0.2511], ["Co", "3a", 0, 0, 0], ["Mn", "3b", 0, 0, 0.5], ["O", "18f", 0.0142, 0.444, 0.2481]], "relaxed_in": "r²SCAN+U (U = 2.3 eV on Co and 1.7 eV on Mn)", "starting_structure": "a calculated one from the Open Quantum Materials Database"}, "values": {"formation_energy_with_its_atom_put_in_its_element_eV": null, "element_as": null, "change_of_net_moment_muB": null}, "ground_state": {"method": "r²SCAN+U", "program": "dft", "energy_above_hull_meV_per_atom": 0, "magnetic_order": "ferromagnetic"}, "notes_on_the_results": {"notes": ["Its energy isn't settled. Of the 29 atoms over 5.5 Å away, it moves 18 by more than the 0.5 Å that is allowed. The largest such move is O's 0.81 Å, so the supercell may be too small for it, or the crystal unstable. It changes how the orbitals are filled over 5.5 Å away, so the supercell has left the crystal's state. In a supercell of 80 atoms that repeats every 10.9 Å, the calculation gave 7.37 eV for the vacancy, against Mn's fitted energy. The cell's net moment changed by −1.00 μB. A lone vacancy's energy in this crystal may be very different, so nothing here counts as a value. A learned potential (PET-OMat) gave DFT its first guess. Three further starting structures for DFT had a new bond between two of the vacancy's anions, or one anion moved into the empty site. Those gave no clearly lower form."]}, "run_times": {"this_property": ["The learned potential PET-OMat, relaxations of a supercell with a vacancy (79 atoms, 1 defect position): 1.8 min on 16 vCPUs (AMD EPYC).", "r²SCAN+U single point, 6 runs (spin-polarised): from 55 s to 4.0 min (both of those: 79 atoms, 9 k-points) on 16 vCPUs (AMD EPYC), summing to 14 min.", "r²SCAN+U single point, 2 runs (10 atoms, spin-polarised): 10 s (72 k-points) and 13 s (128 k-points) on 4 vCPUs (AMD EPYC).", "r²SCAN+U relaxation in a fixed cell, 14 runs (9 k-points, spin-polarised): from 80 s (79 atoms, 6 steps) to 18 min (79 atoms, 15 steps) on 16 vCPUs (AMD EPYC), summing to 2.6 h.", "Together these used 46 vCPU-hours.", "Its runs, timed or not, include those on the perfect crystal, but not any shared ones behind its element's energy."]}}